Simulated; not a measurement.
{"formula": "Pb4Zr3TiO12", "space_group": "I4mm", "property": "orbital make-up of the electronic states", "method": {"name": "r²SCAN, with Löwdin's projections of the states", "program": "our DFT code", "known_error": "In our tests on 61 crystals, our DFT code and VASP agreed within 0.05 eV on a centre and 1 point on a share nine times in ten, but another choice of orbitals often changes a share by 10 to 60% of itself, and typically moves a centre by 0.1 eV, or by 0.3 for an early metal's d and 0.7 for a metal's p."}, "notes": ["Our DFT code projects the states on free atoms' orbitals, made orthogonal by Löwdin's method, and our own script averages over energy, so counts and shares are approximate.", "A shell's centre is the mean energy of the middle 80% of its filled states, over all its element's atoms, and its marks are the means around their 10% and 90% points. Its count includes its share of the bonds, so a formally empty shell has one too.", "What a shell has below the lowest energy that is counted, as in the 2s bands of N, O and F, is left out, so its count can be short.", "Energies are from the valence-band top, and states are counted down to −12 eV, or −17 for Pb 6s. A shell may have gaps between its marks, so its centre is a mean and needn't be a level. Weight in a distant band can pull a mark far out, and the centre too.", "The shares of the highest filled and the lowest empty state are means over any states that are degenerate with them. Those within 0.3 eV can differ, since a flatter band nearby can outweigh that state.", "The rest of the states lies in shells that aren't named, such as most elements' outer s, or in no orbital, as between the atoms. Most metals' empty p shells aren't projected on, so their neighbours' counts and shares take in part of that weight.", "These states are calculated without spin–orbit coupling, which would split Pb 6p.", "The remaining notes are on the crystal's structure and ground state.", "The gap in r²SCAN is typically 20 to 30% too narrow, by our tests.", "With spin–orbit coupling a gap in r²SCAN is usually too narrow, so it needn't be nearer the real one than the gap without."], "structure": {"cell": {"a": 8.148, "c": 8.56}, "sites": [["Pb", "8c", 0.2385, 0.2385, 0], ["Zr", "2a", 0, 0, 0.2901], ["Zr", "4b", 0, 0.5, 0.2836], ["Ti", "2a", 0, 0, 0.774], ["O", "2a", 0, 0, 0.0598], ["O", "2a", 0, 0, 0.57], ["O", "4b", 0, 0.5, 0.0535], ["O", "8d", 0.2405, 0, 0.8204], ["O", "8d", 0.2511, 0, 0.3276]], "relaxed_in": "r²SCAN", "starting_structure": "an ordered model of a disordered alloy, made by putting other elements into a structure from the Materials Project or the Crystallography Open Database and relaxing it with the learned potential PET-OMat"}, "values": {"filled_shells": {"Pb 6s": {"electrons_per_atom": 1.8, "centre_eV": -5.7, "lower_mark_eV": -7.3, "upper_mark_eV": -0.9}, "Pb 6p": {"electrons_per_atom": 0.9, "centre_eV": -3.07, "lower_mark_eV": -4.4, "upper_mark_eV": -1.2}, "Zr 4d": {"electrons_per_atom": 1.8, "centre_eV": -3.38, "lower_mark_eV": -5.5, "upper_mark_eV": -1.6}, "Ti 3d": {"electrons_per_atom": 2.0, "centre_eV": -3.17, "lower_mark_eV": -4.6, "upper_mark_eV": -1.6}, "O 2p": {"electrons_per_atom": 4.9, "centre_eV": -2.33, "lower_mark_eV": -4.3, "upper_mark_eV": -0.9}}, "shares_within_0.3_eV_of_the_valence_band_top_percent": {"O 2p": 71, "Pb 6s": 21, "Pb 6p": 5, "Zr 4d": 1, "the rest": 1}, "shares_within_0.3_eV_of_the_conduction_band_bottom_percent": {"Pb 6p": 68, "Ti 3d": 7, "O 2p": 5, "Zr 4d": 4, "Pb 6s": 1, "the rest": 15}, "shares_of_the_highest_filled_state_percent": {"O 2p": 74, "Pb 6s": 22, "Pb 6p": 3, "the rest": 1}, "shares_of_the_lowest_empty_state_percent": {"Pb 6p": 77, "O 2p": 3, "Zr 4d": 1, "Ti 3d": 1, "Pb 6s": 1, "the rest": 17}}, "ground_state": {"method": "r²SCAN", "program": "our DFT code", "energy_above_hull_meV_per_atom": 40, "magnetic_order": "none"}, "notes_on_the_results": {"notes": ["The remaining notes are on the crystal's structure and ground state.", "Another structure of this formula, one from the Materials Project in space group Pm, lies 9 meV per atom below the crystal."]}, "run_times": {"this_property": ["Our DFT code, r²SCAN single point with density of states (20 atoms, 5×5×5 k-mesh, 10×10×10 k-mesh for the density of states): 39 s on 16 vCPUs (AMD EPYC)."]}}